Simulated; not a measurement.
{"formula": "Sc4ZrIn", "space_group": "Pmmm", "property": "optical response and colour of a metal", "method": {"name": "r²SCAN", "program": "dft", "known_error": "In our tests on 21 metals, its reflectance near 633 nm missed the measured one by 4 percentage points in the median, but by 19 to 28 in copper, TiN and AuAl₂, and in an earlier test by 38 in VN."}, "notes": ["The spectrum is that of independent particles, without local fields or spin–orbit coupling. The free electrons' damping isn't calculated, but taken as 0.1 eV. The transitions between bands are smeared by 0.1 eV, and their lifetimes, which would smooth peaks and dips, are left out.", "A reflectance is a flat surface's at normal incidence, and the colour is that of its mirror reflection in daylight. They and ε are means over polarisations. The film is free-standing and has that mean ε, and the sunlight is AM1.5G. The sphere is far smaller than the wavelength, and a value for a range is a mean over photon energy.", "These are the figures of the magnetic order that is given, and can change much with that order. The plasma energy and colour can be far off if the moments are false.", "The lowest plasmon is taken as the first energy at which ε₁ rises through zero with an ε₂ under 2, or under 5 if that zero is sharp. The strongest peak of energy loss can lie far higher. Over 8 eV ε₁ often grazes zero, so the plasmon can be many eV wide, and another zero could have counted. Its energy hasn't been tested against measurement."], "caution": "The crystal's structure or ground state is in some doubt; see the notes after the results.", "structure": {"cell": {"a": 3.296, "b": 4.446, "c": 9.68}, "sites": [["Sc", "2q", 0, 0, 0.3383], ["Sc", "2t", 0.5, 0.5, 0.1624], ["Zr", "1a", 0, 0, 0], ["In", "1h", 0.5, 0.5, 0.5]], "relaxed_in": "r²SCAN", "starting_structure": "a calculated one from the Alexandria database"}, "values": {"unscreened_plasma_energy_of_free_electrons_eV": 2.71, "least_unscreened_plasma_energy_over_polarisations_eV": 2.05, "polarisation_of_plasmon_and_onset": "along a", "lowest_plasmon_eV": 13.6, "interband_onset_eV": null, "reflectance_percent": {"450 nm": 47, "550 nm": 55, "633 nm": 57, "650 nm": 57}, "permittivity_at_633_nm": {"ε1": -3.6, "ε2": 18}, "interband_ε2": {"0.5 eV": 54, "0.75 eV": 44, "1 eV": 37, "1.25 eV": 32, "1.5 eV": 25, "2 eV": 18, "3 eV": 11, "5 eV": 6.5}, "plasmonic_quality_−ε1/ε2_at_633_nm": 0.2, "colour_CIELAB": {"L*": 79, "a*": 0, "b*": 7, "C*": 7}, "sunlight_absorbed_by_an_opaque_piece_percent": 42, "daylight_through_a_10_nm_film_percent": 28, "width_of_hyperbolic_range_eV": 0.0, "absorption_of_a_small_sphere_in_water_um2_per_um3": {"400 to 700 nm": 19, "700 to 1350 nm": 5.3}, "mean_interband_ε2_from_800_to_2500_nm": 37}, "ground_state": {"method": "r²SCAN", "program": "dft", "energy_above_hull_meV_per_atom": 90, "magnetic_order": "ferrimagnetic"}, "notes_on_the_results": {"notes": ["The free electrons' plasma energy is 2.71 eV (3.7 along a, 2.1 along b and 2.1 along c). The plasmon is given for light polarised along a, where the crystal conducts best. With the transitions between bands, the lowest plasmon lies at 13.60 eV, where that polarisation's ε₁ rises through zero and ε₂, with the free electrons' part, is 0.33.", "For light polarised along a, the ε₂ of the transitions between bands is already over 1 at 0.3 eV, the lowest energy that is looked at, so no onset is given. A clear window, in which it stays under 1 just above the plasmon, is looked for only where the plasmon lies under 5 eV.", "At 633 nm, by axis, ε is −6.4 + 18i along a, 0.93 + 19i along b and −5.4 + 17i along c. Depending on the polarisation, it reflects 60% along a, 52% along b and 58% along c, a contrast of 8 points.", "The absorption of a small sphere of it in water has no strong, clear peak between 0.5 and 5 eV, but rises to 81 μm² per μm³ by 5 eV. The sphere's plasmon needs ε₁ near −3.5 and a small ε₂.", "From 0.39 eV to 1.19 eV, ε₁ is negative for one polarisation and positive for another, and that is the widest of several such stretches. But to count as hyperbolic it has to be larger in size than ε₂ in both, and no such range is 0.05 eV wide. Within that stretch it comes nearest at 0.74 eV, where ε is −16 + 49i along a, 9.5 + 41i along b and 13 + 48i along c.", "The remaining notes are on the crystal's structure and ground state.", "DFT often gives a metal weak moments that the real one lacks, so this one's may not be real."]}, "run_times": {"this_property": ["r²SCAN single point with independent-particle optics (6 atoms, 648 k-points, 324-point k-mesh for the optics, 103 bands, k·p interpolation between the k-points, spin-polarised): 2.6 min on 4 vCPUs (AMD EPYC)."]}}